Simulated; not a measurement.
{"formula": "KAg2PtF8", "space_group": "P-1", "property": "relaxed structure and formation energy", "method": {"name": "r²SCAN", "program": "our DFT code", "known_error": "On oxides and halides in our tests, it missed measured formation enthalpies by 0.07 eV per atom and volumes by 1% on average. Its competing phases and elements may have used any of our builds. Put on one zero, their energies agreed within 0.13 meV per atom in nine of ten, but about one magnetic run in fifty ended in another state."}, "notes": ["The values with spin–orbit coupling rest on a further run, with no atom moved and the spins started along c. All the others leave it out. In our tests on six compounds, our DFT code and VASP differed by 0.01 eV per atom on average in the coupling's effect on the formation energy.", "The hull is built from a list of measured and predicted phases of these elements, in the same method. Most of those were relaxed by a learned potential and then loosely by DFT, which in a few left the potential's cell as it was.", "In our tests the cohesive energies of 22 transition metals missed by 0.4 eV per atom on average, and a compound carries its elements' errors in proportion.", "A label such as F1 counts that element's sites, in the structure's order.", "The formation energy is relative to bcc K, fcc Ag, fcc Pt and F₂ molecules.", "Our list of phases has no other structure of this formula, so none was compared.", "Its gap is called direct or indirect in the zone of the magnetic cell, which is twice as large as the crystal's primitive cell and folds its bands.", "r²SCAN can choose the wrong magnetic order, or give one to a crystal that really has none."], "caution": "Some of these results are doubtful; see the notes after them.", "structure": {"cell": {"a": 4.543, "b": 5.329, "c": 7.416, "alpha": 91.38, "beta": 90.78, "gamma": 97.2}, "sites": [["K", "1a", 0, 0, 0], ["Ag", "2i", 0.479, 0.4975, 0.7574], ["Pt", "1b", 0, 0, 0.5], ["F", "2i", 0.1021, 0.7718, 0.308], ["F", "2i", 0.1175, 0.7827, 0.6884], ["F", "2i", 0.3705, 0.2307, 0.501], ["F", "2i", 0.5186, 0.269, -0.0025]], "relaxed_in": "r²SCAN", "before_relaxation": {"source": "a calculated one from the Alexandria database", "space_group": "P-1", "cell": {"a": 4.743, "b": 5.446, "c": 7.505, "alpha": 91.91, "beta": 90.91, "gamma": 95.56}, "sites": [["K", "1a", 0, 0, 0], ["Ag", "2i", 0.4671, 0.4932, 0.7575], ["Pt", "1b", 0, 0, 0.5], ["F", "2i", 0.1186, 0.7789, 0.3064], ["F", "2i", 0.1372, 0.7914, 0.6875], ["F", "2i", 0.3479, 0.2356, 0.5035], ["F", "2i", 0.4888, 0.2662, 0.0006]]}}, "values": {"formation_energy_eV_per_atom": -1.716, "energy_above_hull_meV_per_atom": 54, "cohesive_energy_eV_per_atom": 3.32, "band_gap_eV": 0.56, "gap_is_direct": false, "least_direct_gap_eV": 0.57, "density_g_per_cm3": 5.61, "volume_Å3_per_atom": 14.84, "magnetic_order": "antiferromagnetic", "kind_of_order_is_decided_in_this_method": true, "net_moment_μB_per_formula_unit": 0.0, "formation_energy_with_spin_orbit_eV_per_atom": -1.728, "band_gap_with_spin_orbit_eV": 0.55, "dimensions_of_bonding": 3, "is_polar": false, "nearest_neighbours_Å": {"Pt–F": 1.95, "Ag–F": 2.18, "K–F": 2.6}, "neighbours": {"K": "8 F at 2.60 to 2.76 Å", "Ag": "7 F at 2.18 to 2.87 Å [1 more F at 3.16 Å]", "Pt": "6 F (4 at 1.95 and 2 at 1.96 Å) [PtF₆ octahedron, angles 83 to 97°]", "F1": "1 Pt at 1.95 Å, 2 Ag at 2.57 and 2.87 Å and 1 K at 2.68 Å", "F2": "1 Pt at 1.95 Å, 1 Ag at 2.43 Å and 1 K at 2.65 Å", "F3": "1 Pt at 1.96 Å and 2 Ag at 2.36 and 2.48 Å", "F4": "2 Ag at 2.18 and 2.20 Å (111° apart) and 2 K at 2.60 and 2.76 Å"}, "shortest_distances_of_other_pairs_Å": {"Ag–Ag": 3.6, "Ag–Pt": 3.69, "K–Pt": 3.71, "K–Ag": 3.73}, "lowest_mixture_of_other_formulas": [{"formula": "Ag2PtF6", "space_group": "P4_2/mnm", "share_of_atoms": 0.375, "formation_energy_eV_per_atom": -1.451, "structure_is_from": "OQMD"}, {"formula": "K2PtF6", "space_group": "P-3m1", "share_of_atoms": 0.375, "formation_energy_eV_per_atom": -2.384, "structure_is_from": "the Materials Project"}, {"formula": "AgF2", "space_group": "Pbca", "share_of_atoms": 0.25, "formation_energy_eV_per_atom": -1.328, "structure_is_from": "the Materials Project"}], "energy_above_that_mixture_meV_per_atom": 54}, "notes_on_the_results": {"notes": ["DFT reaches this structure both by itself and after a learned potential has taken the relaxation's first steps. No distortion of lower symmetry was looked for, except any that an order of spins or orbitals brings, so the crystal may be unstable against one.", "Through its 7 F, Ag shares edges with 2 Ag and 1 Pt, and corners with 2 Ag and 3 Pt. Through its 6 F, Pt shares edges with 2 Ag, and corners with 6 Ag. That count leaves out K.", "Where a spin is spread over several atoms, as here, the gap in r²SCAN was typically about half of HSE06's in our tests."]}, "run_times": {"relaxation_and_ground_state": ["The learned potential PET-MAD, first guess at the structure, which DFT may not use (12 atoms): 15 s on 4 vCPUs (AMD EPYC).", "Our DFT code, r²SCAN single point, 7 runs (12 atoms): from 14 s (72 k-points, light settings) to 56 s (72 k-points, spin-polarised, light settings) on 4 vCPUs (Intel Xeon), summing to 3.4 min.", "Our DFT code, r²SCAN single point, 27 runs (spin-polarised): from 4 s (12 atoms, 96 k-points, light settings) to 66 s (48 atoms, 24 k-points, light settings) on 16 vCPUs, summing to 11 min.", "Our DFT code, r²SCAN relaxation, 3 runs (12 atoms, spin-polarised): from 16 s (112 k-points, 2 steps) to 25 s (60 k-points, 7 steps) on 16 vCPUs (Intel Xeon), summing to 65 s.", "Our DFT code, r²SCAN single point with band energies, 3 runs (24 atoms, spin-polarised): from 29 s (48 k-points, bands at 14 k-points) to 1.8 min (120 k-points, bands at 201 k-points) on 16 vCPUs (Intel Xeon), summing to 3.4 min.", "Our DFT code, r²SCAN+SOC single point with band energies (24 atoms, 48 k-points, bands at 14 k-points): 2.3 min on 16 vCPUs (Intel Xeon).", "Together these used 5.1 vCPU-hours."]}}